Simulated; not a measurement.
{"formula": "Tl2Te", "space_group": "C2/c", "property": "relaxed structure and ground state", "method": {"name": "optB86b-vdW", "program": "VASP 6.6.1", "in_general": "The crystal is relaxed with density functional theory in VASP, a plane-wave PAW code, using optB86b-vdW, a nonlocal van der Waals functional, with spin. DFT starts from a learned potential's guess (PET-MAD or PET-OMat) where that lies near the starting structure, and from the starting structure too where the guess goes far. A few collinear magnetic orders are tried wherever a moment survives, and the relaxation keeps the starting symmetry unless such an order lowers it. All this is at 0 K, for perfectly ordered crystals, without zero-point energy, spin–orbit coupling or a Hubbard U. VASP gives the energies, forces and stresses, and our own optimiser moves the atoms and the cell, with the stress corrected for the finite cutoff.", "caveats": ["Spin–orbit coupling, which is left out, may narrow or close this gap. In our tests on 202 insulators with thallium, pooled over methods from PBE and r²SCAN to hybrids and G₀W₀, it took 0.15 eV off the gap in the median, and up to 1.0."]}, "values": {"volume_Å3_per_atom": 33.37, "density_g_per_cm3": 8.9, "formation_energy_eV_per_atom": -0.278, "band_gap_eV": 0.49, "least_direct_gap_eV": 0.57, "magnetic_order": "none"}, "structure": {"cell": {"a": 15.841, "b": 9.016, "c": 31.375, "beta": 100.58}, "sites": [["Tl", "8f", 0.0057, 0.2346, 0.1441], ["Tl", "8f", 0.0418, 0.2635, 0.8084], ["Tl", "8f", 0.0826, 0.0977, 0.5858], ["Tl", "8f", 0.0838, 0.4144, 0.9298], ["Tl", "8f", 0.1051, 0.4371, 0.2397], ["Tl", "8f", 0.1326, 0.4745, 0.0376], ["Tl", "8f", 0.1448, 0.0786, 0.0007], ["Tl", "8f", 0.1472, 0.0501, 0.6958], ["Tl", "8f", 0.1966, 0.0935, 0.3122], ["Tl", "8f", 0.2127, 0.238, 0.4382], ["Tl", "8f", 0.2184, 0.2362, 0.1208], ["Te", "4e", 0, 0.0976, 0.25], ["Te", "8f", 0.0331, 0.2426, 0.483], ["Te", "8f", 0.1008, 0.4186, 0.63], ["Te", "8f", 0.1155, 0.0678, 0.8955], ["Te", "8f", 0.1624, 0.4306, 0.352], ["Te", "8f", 0.2325, 0.2551, 0.7741]], "relaxed_in": "optB86b-vdW", "starting_structure": "a measured one from the Crystallography Open Database", "before_relaxation": {"space_group": "C2/c", "cell": {"a": 15.662, "b": 8.987, "c": 31.196, "beta": 100.76}, "sites": [["Tl", "8f", 0.0086, 0.2388, 0.1425], ["Tl", "8f", 0.0395, 0.2594, 0.8078], ["Tl", "8f", 0.083, 0.0902, 0.5849], ["Tl", "8f", 0.083, 0.4103, 0.9298], ["Tl", "8f", 0.1055, 0.4425, 0.2383], ["Tl", "8f", 0.1348, 0.4749, 0.036], ["Tl", "8f", 0.1456, 0.0757, 0.0003], ["Tl", "8f", 0.1486, 0.0452, 0.695], ["Tl", "8f", 0.195, 0.0964, 0.3124], ["Tl", "8f", 0.2144, 0.2439, 0.4379], ["Tl", "8f", 0.2205, 0.2372, 0.1204], ["Te", "4e", 0, 0.0988, 0.25], ["Te", "8f", 0.0317, 0.2437, 0.4825], ["Te", "8f", 0.1048, 0.41, 0.6284], ["Te", "8f", 0.1131, 0.0634, 0.895], ["Te", "8f", 0.1584, 0.434, 0.3511], ["Te", "8f", 0.2307, 0.2498, 0.774]]}}, "measured": ["Measured at 293 K: a = 15.662 Å, b = 8.987 Å, c = 31.196 Å and β = 100.76° (Černý et al., Acta Crystallographica C, 2002; COD 2012689). The relaxed volume is 2.1% larger. In the measured cell, the relaxed fractional coordinates put every atom within 0.12 Å of its measured place."], "notes_on_the_results": {"notes": ["Relaxed Tl₂Te: space group C2/c, 66 atoms in the primitive cell, 33.37 Å³ per atom, 8.90 g/cm³", "Neighbours: Tl1 has 5 Te at 3.22 to 3.92 Å and 7 Tl at 3.58 to 4.02 Å [1 more Te at 4.46 Å]. Tl2 and Tl5 have 5 Te at 3.20 to 3.74 Å and 4 Tl at 3.51 to 3.71 Å. Tl3 and Tl10 have 3 Te at 3.19 to 3.44 Å and 6 Tl at 3.40 to 3.92 Å [more Te from 4.00 Å]. Tl4 has 5 Te at 3.17 to 3.90 Å and 8 Tl at 3.37 to 4.02 Å. Tl6 has 3 Te (1 at 3.18, 1 at 3.31 and 1 at 3.32 Å) and 4 Tl at 3.37 to 3.77 Å. Tl7 has 3 Te (1 at 3.25, 1 at 3.30 and 1 at 3.39 Å) and 4 Tl at 3.41 to 3.78 Å. Tl8 has 4 Te at 3.17 to 3.61 Å and 5 Tl at 3.44 to 3.82 Å [1 more Te at 3.91 Å]. Tl9 has 6 Te at 3.36 to 3.45 Å [TlTe₆ octahedron]. Tl11 has 4 Te at 3.25 to 3.67 Å and 4 Tl at 3.46 to 3.80 Å. Te1 has 10 Tl at 3.36 to 3.74 Å. Te2 has 10 Tl at 3.30 to 4.00 Å. Te3 has 8 Tl at 3.17 to 3.67 Å. Te4 and Te6 have 8 Tl at 3.17 to 3.48 Å. Te5 has 8 Tl at 3.19 to 3.61 Å.", "DFT ends in this structure both from the starting structure and from a learned potential's guess.", "Formation energy: −0.278 eV per atom, from hcp Tl (space group P6_3/mmc) and trigonal Te (space group P3_121).", "Magnetism: no moments survive from a start with parallel spins.", "Band gap (optB86b-vdW): 0.49 eV, indirect, from Γ to a point near k = (1, 0.07, 0). The least direct gap is 0.57 eV, at a point near k = (0, 0.04, 0). Spin–orbit coupling, which is left out, may narrow or close this gap. In our tests on 202 insulators with thallium, pooled over methods from PBE and r²SCAN to hybrids and G₀W₀, it took 0.15 eV off the gap in the median, and up to 1.0. Here k is in the reciprocal axes of the conventional cell."]}, "run_times": {"this_calculation": ["The learned potential PET-MAD, first guess at the structure, which DFT may not use (66 atoms): 12 s on 4 vCPUs (Intel Xeon).", "VASP, optB86b-vdW single point, 2 runs (66 atoms, 4 k-points, spin-polarised, light settings): 24 to 74 min each on 32 vCPUs.", "The learned potential PET-OMat, finite-difference Hessian to precondition DFT's relaxation, 3 runs (66 atoms): 25 to 28 s each on 4 vCPUs, summing to 78 s.", "VASP, optB86b-vdW relaxation, 3 runs (66 atoms): from 71 min (4 k-points, 4 steps) to 4.1 h (9 k-points, 8 steps) on 32 vCPUs, summing to 7.9 h.", "VASP, optB86b-vdW single point with band energies (66 atoms, 12 k-points, bands at 134 k-points): 8.7 h on 32 vCPUs (Intel Xeon).", "Together these used 584 vCPU-hours."]}}